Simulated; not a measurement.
{"formula": "LaNiO2", "space_group": "P4/mmm", "property": "the elastic constants, and the bulk, shear and Young's moduli", "method": {"name": "small strains, starting from the crystal as relaxed in LAK", "program": "VASP 6.6.1", "run_in": "LAK", "as_run": ["VASP strained the relaxed crystal, in LAK."], "in_general": "The cell is strained slightly along each independent direction, its atoms are relaxed, and the elastic constants are read from the stresses, in the ground state's own method and magnetic order. The moduli are Hill's means for a dense polycrystal at 0 K. They say how a perfect crystal gives at first, and nothing of when it yields or breaks. Our DFT code, VASP or ABINIT gives the forces and stresses, and our own scripts fit the constants to them. Outside our DFT code they also relax the atoms, and they correct VASP's stress for its cutoff.", "caveats": ["The ground state's runs didn't search the filling of the open d or f shell, so a state of lower energy, perhaps with a gap, may have been missed."]}, "notes": ["VASP strained the relaxed crystal, in LAK."], "structure": {"cell": {"a": 4.016, "c": 3.403}, "sites": [["La", "1a", 0, 0, 0], ["Ni", "1d", 0.5, 0.5, 0.5], ["O", "2e", 0, 0.5, 0.5]], "relaxed_in": "LAK", "starting_structure": "a calculated one from the Materials Project"}, "values": {"bulk_modulus_in_GPa": 148, "shear_modulus_in_GPa": 70, "Young's_modulus_in_GPa": 182}, "notes_on_the_results": {"notes": ["Elastic constants in GPa (atoms relaxed under strains of about 2%, x along a and y in the plane of a and b): C₁₁ = 297, C₁₂ = 138, C₁₃ = 62.5, C₃₃ = 236, C₄₄ = 45.4, C₆₆ = 95.6.", "A polycrystal, by Hill's mean: bulk modulus 148 GPa, shear modulus 70.2 GPa, Young's modulus 182 GPa, Poisson's ratio 0.29."]}, "run_times": {"this_calculation": ["The learned potential PET-OMat, finite-difference Hessian to precondition DFT's relaxation, 5 runs (8 atoms): 1 s each on 4 vCPUs (AMD EPYC), summing to 5 s.", "VASP, LAK relaxation in a fixed cell for the elastic constants, 5 runs (8 atoms, 2,880 k-points, spin-polarised, 1 step): 26 to 98 min each on 32 vCPUs (AMD EPYC), summing to 4.4 h.", "Together these used 140 vCPU-hours."]}}